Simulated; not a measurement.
{"formula": "Sc2Fe3Al", "space_group": "R-3m", "property": "orbital make-up of the electronic states", "method": {"name": "r²SCAN, with Löwdin's projections of the states", "program": "our DFT code", "known_error": "In our tests on 61 crystals, our DFT code and VASP agreed within 0.05 eV on a centre and 1 point on a share nine times in ten, but another choice of orbitals often changes a share by 10 to 60% of itself, and typically moves a centre by 0.1 eV, or by 0.3 for an early metal's d and 0.7 for a metal's p."}, "notes": ["Our DFT code projects the states on free atoms' orbitals, made orthogonal by Löwdin's method, and our own script averages over energy, so counts and shares are approximate.", "A shell's centre is the mean energy of the middle 80% of its filled states, over all its element's atoms, and its marks are the means around their 10% and 90% points. Its count includes its share of the bonds, so a formally empty shell has one too.", "Energies are from the Fermi level, and states are counted down to −12 eV, or −17 for Sc 3d and Al 3p. A shell may have gaps between its marks, so its centre is a mean and needn't be a level. Weight in a distant band can pull a mark far out, and the centre too.", "Densities of states are of both spins, and are converged to about 5%, except beside narrow peaks and in dips. Those at the Fermi level are averaged over about 0.1 eV, so beside a steep edge they take in its tail.", "The rest of the states lies in shells that aren't named, such as most elements' outer s, or in no orbital, as between the atoms. Most metals' empty p shells aren't projected on, so their neighbours' counts and shares take in part of that weight.", "The d shell of Sc is wide enough to take in part of the neighbours' states, so its weight in the filled states and at the Fermi level can be too high.", "The remaining notes are on the crystal's structure and ground state.", "r²SCAN puts the magnetic metals Cr, Fe and Co too low in energy beside many of their compounds, so one that has been made can seem unstable, most of all where that element is among its competing phases.", "r²SCAN can give a metal moments that are too large, or that the real one lacks, and can choose the wrong order."], "structure": {"cell": {"a": 5.064, "c": 12.423}, "sites": [["Sc", "6c", 0, 0, 0.3783], ["Fe", "9d", 0.5, 0, 0.5], ["Al", "3a", 0, 0, 0]], "relaxed_in": "r²SCAN", "starting_structure": "a guess, made by putting other elements into a known structure and scaling its cell"}, "values": {"filled_shells": {"Sc 3d": {"electrons_per_atom": 1.9, "centre_eV": -1.55, "lower_mark_eV": -4.0, "upper_mark_eV": -0.3}, "Fe 3d": {"electrons_per_atom": 6.8, "centre_eV": -2.16, "lower_mark_eV": -3.7, "upper_mark_eV": -0.6}, "Al 3p": {"electrons_per_atom": 2.7, "centre_eV": -2.73, "lower_mark_eV": -4.9, "upper_mark_eV": -0.7}}, "states_at_the_fermi_level_per_eV_per_atom": 0.61, "mean_states_per_eV_per_atom_in_ranges_from_the_fermi_level": {"−1.5 to 0 eV": 1.12, "−0.3 to 0 eV": 0.8, "0 to 0.3 eV": 0.51, "0 to 1.5 eV": 0.72}, "shares_at_the_fermi_level_percent": {"Fe 3d": 46, "Sc 3d": 27, "Al 3p": 7, "the rest": 20}, "states_at_the_fermi_level_per_eV_per_atom_of_its_element": {"Sc 3d": 0.5, "Fe 3d": 0.56, "Al 3p": 0.25}}, "ground_state": {"method": "r²SCAN", "program": "our DFT code", "energy_above_hull_meV_per_atom": 14, "magnetic_order": "antiferromagnetic"}, "notes_on_the_results": {"notes": ["Within 1.5 eV of the Fermi level the density of states, per eV and atom and averaged over about 0.1 eV, is highest (1.63) at −0.70 eV. It stays above half of that from −1.33 to −0.18 eV. Within 1.5 eV of the Fermi level it is lowest (0.47) at +0.15 eV."]}, "run_times": {"this_property": ["Our DFT code, r²SCAN single point with density of states (12 atoms, 8×8×8 k-mesh, 15×15×15 k-mesh for the density of states, spin-polarised): 22 s on 16 vCPUs (AMD EPYC)."]}}